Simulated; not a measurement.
{"formula": "In3SnSe6", "space_group": "P2_1/m", "property": "electric field gradients and quadrupole couplings", "method": {"name": "r²SCAN+rVV10", "program": "dft", "known_error": "In our tests on 74 crystals, 83 quadrupole couplings of various elements lay typically 10% from the measured ones, and within 25% four times in five, though small ones can be far off."}, "notes": ["The gradients are for atoms at rest. Vzz is the tensor's principal value of largest size. A coupling is the size of eQVzz/h, for the isotope's tabulated quadrupole moment Q (Stone, IAEA, INDC(NDS)-0833, 2021). A site's number counts its element's sites in the structure's order.", "Spin–orbit coupling is left out, which can move the gradients at and beside In and Sn. In our tests it moved some heavy elements' by next to nothing, and Bi's in Bi₂Se₃ by over half."], "caution": "Some of these results are doubtful; see the notes after them.", "structure": {"cell": {"a": 11.693, "b": 3.89, "c": 12.89, "beta": 119.35}, "sites": [["In", "2e", 0.0743, 0.25, 0.3855], ["In", "2e", 0.2688, 0.25, 0.0425], ["In", "2e", 0.6372, 0.25, 0.689], ["Sn", "2e", 0.2692, 0.25, 0.7594], ["Se", "2e", 0.0426, 0.25, 0.7727], ["Se", "2e", 0.3239, 0.25, 0.4368], ["Se", "2e", 0.489, 0.25, 0.2543], ["Se", "2e", 0.64, 0.25, 0.0606], ["Se", "2e", 0.85, 0.25, 0.906], ["Se", "2e", 0.855, 0.25, 0.4212]], "relaxed_in": "r²SCAN+rVV10", "starting_structure": "a calculated one from the Alexandria database"}, "values": {"sites": {"In1": {"Vzz_1e21_V_per_m2": 5.35, "asymmetry": 0.96, "Vzz_axis": "along c", "isotope": "115In", "quadrupole_coupling_size_MHz": 99.9, "highest_NQR_line_MHz": 15.3}, "In2": {"Vzz_1e21_V_per_m2": 6.29, "asymmetry": 0.4, "Vzz_axis": "at 82° to its shortest bond (to Se)", "isotope": "115In", "quadrupole_coupling_size_MHz": 117, "highest_NQR_line_MHz": 19.3}, "In3": {"Vzz_1e21_V_per_m2": 6.74, "asymmetry": 0.09, "Vzz_axis": "at 19° to its shortest bond (to Se)", "isotope": "115In", "quadrupole_coupling_size_MHz": 126, "highest_NQR_line_MHz": 21.0}, "Sn": {"Vzz_1e21_V_per_m2": 1.93, "asymmetry": 0.29}, "Se1": {"Vzz_1e21_V_per_m2": 7.9, "asymmetry": 0.38}, "Se2": {"Vzz_1e21_V_per_m2": -14.8, "asymmetry": 0.89}, "Se3": {"Vzz_1e21_V_per_m2": -2.72, "asymmetry": 0.12}, "Se4": {"Vzz_1e21_V_per_m2": -24.4, "asymmetry": 0.05}, "Se5": {"Vzz_1e21_V_per_m2": -5.74, "asymmetry": 0.11}, "Se6": {"Vzz_1e21_V_per_m2": -8.74, "asymmetry": 0.95}}}, "ground_state": {"method": "r²SCAN+rVV10", "program": "dft", "energy_above_hull_meV_per_atom": 68, "magnetic_order": "none"}, "notes_on_the_results": {"notes": ["By Löwdin's projections, In1's p orbital along the axis of Vzz holds 0.51 electrons, and the two across it 0.54 each on average; In2's p orbital along the axis of Vzz holds 0.50 electrons, and the two across it 0.54 each on average; In3's p orbital along the axis of Vzz holds 0.50 electrons, and the two across it 0.54 each on average. These counts move charge from anions to cations, so they compare only between sites with like neighbours, and to about 0.03 electron. In our tests an imbalance of under 0.2 electron followed the gradient poorly.", "At Sn, Se1, Se2, Se3, Se4, Se5 and Se6, a coarser mesh of k-points may change the gradient by up to a quarter, or by 0.04 × 10²¹ V/m² where it is small.", "Where the asymmetry is near 1, Vzz's sign and axis say little."]}, "run_times": {"this_property": ["r²SCAN+rVV10 single point with electric field gradients, 2 runs (20 atoms): 26 s (192 k-points) and 2.7 min (360 k-points) on 16 vCPUs.", "r²SCAN+rVV10 single point (20 atoms, 192 k-points): 28 s on 16 vCPUs (AMD EPYC).", "Together these used 57 vCPU-minutes."]}}